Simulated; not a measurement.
{"material": "Cu₃Au(111) on GeO₂(100) (rutile structure)", "family": "metal films on oxides and halides", "design": {"metal": "Cu3Au(111)", "substrate": "r-GeO2(100)"}, "interface": "Cu₃Au(111) on GeO₂(100) (rutile structure)", "metal_structure": "L1₂", "model": "A clean film on a clean face, at 0 K. It is strained to a common cell with at least six of its atoms to a layer, and never to a smaller one or a multiple of that, even where the two lattices match, so it usually meets the face at many different sites. The work of adhesion is the work to part them, or twice the metal's surface energy if that is less. The contact angle follows from it by the Young–Dupré equation.", "method": "r²SCAN+rVV10 with PAW at 450 eV, in the DFT code. The learned potential PET-MAD searched for the face's reconstruction and the film's placing, and DFT relaxed the lowest that it found, with the ceramic's lower half held and the film's outer layers rigid. There is no dipole correction. Each material's crystal and surface energy, and an insulator's band edges, were calculated once beforehand, and aren't among this design's timed runs.", "check_against_measurements": {"summary": "The work of adhesion was compared with published wetting, mostly read at second hand (Harding 1970, Ogino 1973, Li 1992, Gladkikh 2015, and others). Nearly all is of liquid drops, whose works were divided by 0.78, the median ratio of the liquids' measured tensions to the calculated surface energies. On 46 pairs, changes were 0.73 J/m² off, against 0.84 for predicting none, but changes of substrate alone were no better than predicting none, and Fe, Co and Ni on silica came out about 1 J/m² too low. So the least change is supported only for a change of metal. A single contact angle, fitted to all pairs, does better, at 0.60. Pairs that reacted in the laboratory were left out, though some are allowed here, such as Ti on MgO. The angle was not scored, and the height and the barrier are unchecked. Three pairs that were found later, on Y₂O₃ and BaTiO₃, were missed by 0.4 to 0.6 J/m², and leave those figures nearly as they are. Only 16 of the listed crystals were compared, so the rest are unchecked, as are films of Sb, Bi and compounds.", "properties": {"work of adhesion": {"bar": "missed, with an error in a change of 0.73 J/m² where at most 0.45 was allowed, and 73% of signs right where 80% were needed", "least_change_taken_as_resolved": "0.8 J/m²"}}, "failed": {"a work of adhesion's change between two substrates": "an error in a change of 0.68 J/m², against a bar of 0.45 and 0.60 for predicting no change"}}, "warnings": ["A barrier below about 1 eV may be no barrier at all, since r²SCAN's Fermi level stops near its own conduction edge, which lies up to 0.8 eV below HSE06's.", "The film is perfectly ordered, and none of its elements is let gather at a face. Its contact angle is only formal."], "caution": "Some of these results are doubtful; see the notes after them.", "work_of_adhesion_J_per_m2": 0.68, "work_to_part_J_per_m2": 0.68, "work_to_part_before_sides_relax_J_per_m2": 0.77, "work_to_part_by_PET_MAD_J_per_m2": 0.36, "given_back_as_sides_relax_J_per_m2": {"film": 0.04, "ceramic": 0.05}, "contact_angle_degrees": 126, "metal_surface_energy_J_per_m2": 1.63, "ceramic_surface_energy_mean_of_both_faces_J_per_m2": 1.46, "first_layer_above_highest_ceramic_atom_angstrom": 2.23, "first_layer_to_nearest_ceramic_atom": {"Au–O": {"least_angstrom": 3.11, "mean_angstrom": 3.23, "film_atoms": 5, "film_atoms_near_the_least": 5, "near_means_within_angstrom": 0.35}, "Au–Ge": {"least_angstrom": 3.58, "mean_angstrom": 3.66, "film_atoms": 5, "film_atoms_near_the_least": 5, "near_means_within_angstrom": 0.35}, "Cu–O": {"least_angstrom": 2.15, "mean_angstrom": 2.64, "film_atoms": 15, "film_atoms_near_the_least": 8, "near_means_within_angstrom": 0.35}, "Cu–Ge": {"least_angstrom": 3.28, "mean_angstrom": 3.49, "film_atoms": 15, "film_atoms_near_the_least": 10, "near_means_within_angstrom": 0.35}}, "in_the_top_angstrom_of_a_cell_of_the_bare_face": "1 O and 1 Ge", "area_angstrom2": 113.5, "film_principal_strains": [0.0075, -0.0576], "angle_as_laid_between_film_shortest_in_plane_bond_and_face_shortest_repeat_degrees": 0.0, "k_mesh": [5, 1, 1], "electron_barrier_with_HSE06_edges_eV": -0.27, "ceramic_HSE06_gap_on_its_mesh_eV": 3.82, "barrier_range_over_the_middle_atoms_eV": 0.17, "barrier_definition": "The bulk's HSE06 conduction edge, lined up on the electrostatic potential at the slab's middle atoms, less the slab's r²SCAN+rVV10 Fermi level. The range is the span of those atoms' line-ups. That span is between single sites of a thin, relaxed slab, and isn't the mean's error. In 173 test designs the innermost atoms alone moved the mean by at most about 0.25 eV.", "bulk_HSE06_and_r2SCAN_edges_seconds_on_16_CPUs": 10, "crystals": ["Cu₃Au is indexed in Pm-3m, with a = 3.716 Å, as DFT relaxed it. It started from the Crystallography Open Database's entry 9013496, which PET-MAD relaxed first."], "structure_relaxed_by_PET_MAD": {"cell_angstrom": [[-4.398, 2.869, 0.0], [-13.193, -17.212, 0.0], [0.0, 0.0, 28.451]], "elements": ["O", "O", "O", "O", "O", "O", "O", "O", "O", "Ge", "Ge", "Ge", "Ge", "Ge", "Ge", "Ge", "Ge", "Ge", "O", "O", "O", "O", "O", "O", "O", "O", "O", "O", "O", "O", "O", "O", "O", "O", "O", "O", "Ge", "Ge", "Ge", "Ge", "Ge", "Ge", "Ge", "Ge", "Ge", "O", "O", "O", "O", "O", "O", "O", "O", "O", "O", "O", "O", "O", "O", "O", "O", "O", "O", "Ge", "Ge", "Ge", "Ge", "Ge", "Ge", "Ge", "Ge", "Ge", "O", "O", "O", "O", "O", "O", "O", "O", "O", "O", "O", "O", "O", "O", "O", "O", "O", "O", "Ge", "Ge", "Ge", "Ge", "Ge", "Ge", "Ge", "Ge", "Ge", "O", "O", "O", "O", "O", "O", "O", "O", "O", "Cu", "Cu", "Cu", "Cu", "Cu", "Cu", "Cu", "Cu", "Cu", "Cu", "Cu", "Cu", "Cu", "Cu", "Cu", "Au", "Au", "Au", "Au", "Au", "Cu", "Cu", "Cu", "Cu", "Cu", "Cu", "Cu", "Cu", "Cu", "Cu", "Cu", "Cu", "Cu", "Cu", "Cu", "Au", "Au", "Au", "Au", "Au", "Cu", "Cu", "Cu", "Cu", "Cu", "Cu", "Cu", "Cu", "Cu", "Cu", "Cu", "Cu", "Cu", "Cu", "Cu", "Au", "Au", "Au", "Au", "Au", "Cu", "Cu", "Cu", "Cu", "Cu", "Cu", "Cu", "Cu", "Cu", "Cu", "Cu", "Cu", "Cu", "Cu", "Cu", "Au", "Au", "Au", "Au", "Au"], "positions_angstrom": [[-16.001, -14.353, 5.5], [-11.603, -11.484, 5.5], [-11.603, -14.353, 5.5], [-11.603, -8.616, 5.5], [-7.205, -5.747, 5.5], [-7.205, -8.616, 5.5], [-7.205, -2.878, 5.5], [-2.808, -0.01, 5.5], [-2.808, -2.878, 5.5], [-15.482, -12.918, 6.474], [-11.084, -10.049, 6.474], [-11.084, -12.918, 6.474], [-11.084, -7.181, 6.474], [-6.687, -4.312, 6.474], [-6.687, -7.181, 6.474], [-6.687, -1.443, 6.474], [-2.289, 1.425, 6.474], [-2.289, -1.443, 6.474], [-14.407, -14.344, 7.255], [-10.009, -11.475, 7.255], [-14.407, -11.475, 7.255], [-10.009, -8.606, 7.255], [-5.612, -5.738, 7.255], [-10.009, -5.738, 7.255], [-5.612, -2.869, 7.255], [-1.214, -0.0, 7.255], [-5.612, -0.0, 7.255], [-12.285, -15.779, 7.864], [-12.285, -10.042, 7.864], [-12.285, -12.91, 7.864], [-7.887, -10.042, 7.864], [-7.887, -4.304, 7.864], [-7.887, -7.173, 7.864], [-3.49, -4.304, 7.864], [-3.49, 1.433, 7.864], [-3.49, -1.436, 7.864], [-13.206, -14.344, 8.679], [-8.808, -11.476, 8.679], [-13.206, -11.476, 8.679], [-8.808, -8.607, 8.679], [-4.41, -5.738, 8.679], [-8.808, -5.738, 8.679], [-4.41, -2.87, 8.679], [-0.013, -0.001, 8.679], [-4.41, -0.001, 8.679], [-14.047, -12.909, 9.542], [-9.65, -10.04, 9.542], [-14.047, -10.04, 9.542], [-9.65, -7.172, 9.542], [-5.252, -4.303, 9.542], [-9.65, -4.303, 9.542], [-5.252, -1.434, 9.542], [-14.047, -15.777, 9.542], [-5.252, 1.434, 9.542], [-16.266, -14.342, 10.098], [-11.868, -11.476, 10.101], [-11.869, -14.344, 10.1], [-11.868, -8.61, 10.099], [-7.467, -5.741, 10.095], [-7.469, -8.607, 10.097], [-7.466, -2.867, 10.094], [-3.071, 0.003, 10.096], [-3.069, -2.868, 10.095], [-15.374, -12.911, 10.876], [-10.973, -10.042, 10.88], [-10.976, -12.909, 10.877], [-10.978, -7.171, 10.88], [-6.585, -4.303, 10.885], [-6.578, -7.171, 10.886], [-6.583, -1.434, 10.884], [-2.183, 1.435, 10.876], [-2.186, -1.436, 10.878], [-14.455, -14.341, 11.734], [-10.061, -11.484, 11.74], [-14.46, -11.48, 11.733], [-10.066, -8.618, 11.742], [-5.663, -5.733, 11.739], [-10.064, -5.744, 11.739], [-5.663, -2.856, 11.737], [-1.266, 0.009, 11.733], [-5.66, 0.013, 11.738], [-12.164, -15.775, 12.38], [-12.169, -10.052, 12.381], [-12.169, -12.911, 12.378], [-7.78, -10.047, 12.366], [-7.774, -4.301, 12.362], [-7.774, -7.178, 12.376], [-3.374, -4.294, 12.374], [-3.372, 1.447, 12.374], [-3.374, -1.424, 12.366], [-13.228, -14.344, 13.079], [-8.828, -11.499, 13.083], [-13.242, -11.491, 13.076], [-8.839, -8.626, 13.087], [-4.443, -5.73, 13.094], [-8.84, -5.746, 13.09], [-4.444, -2.849, 13.084], [-0.049, 0.016, 13.074], [-4.431, 0.025, 13.078], [-13.809, -12.923, 14.101], [-9.387, -10.093, 14.118], [-13.821, -10.078, 14.096], [-9.421, -7.21, 14.099], [-5.018, -4.266, 14.099], [-9.404, -4.309, 14.094], [-4.988, -1.382, 14.11], [-13.811, -15.761, 14.097], [-5.007, 1.474, 14.104], [-13.885, -10.354, 16.216], [-13.873, -5.164, 16.317], [-22.559, -20.275, 16.503], [-22.528, -15.212, 16.288], [-18.202, -12.807, 16.236], [-18.276, -10.118, 16.236], [-13.886, -7.716, 16.274], [-22.62, -22.723, 16.478], [-22.581, -17.737, 16.354], [-18.218, -15.423, 16.24], [-16.144, -8.929, 16.556], [-11.708, -6.637, 16.548], [-24.828, -18.774, 16.528], [-20.431, -16.53, 16.526], [-16.101, -14.175, 16.553], [-16.064, -11.546, 16.403], [-16.084, -6.335, 16.409], [-24.818, -21.311, 16.423], [-20.37, -19.102, 16.402], [-20.401, -13.926, 16.41], [-16.632, -10.294, 18.649], [-12.269, -7.982, 18.644], [-25.458, -20.04, 18.644], [-21.023, -17.771, 18.632], [-16.608, -15.484, 18.646], [-16.602, -12.859, 18.648], [-16.638, -7.671, 18.659], [-12.271, -5.388, 18.649], [-21.038, -20.322, 18.653], [-20.999, -15.18, 18.638], [-14.383, -11.73, 18.474], [-14.432, -6.557, 18.52], [-23.266, -21.477, 18.638], [-23.194, -16.332, 18.545], [-18.758, -14.049, 18.491], [-18.807, -11.459, 18.537], [-14.442, -9.141, 18.546], [-10.069, -6.852, 18.629], [-23.242, -18.897, 18.637], [-18.799, -16.635, 18.56], [-15.175, -13.028, 20.806], [-15.175, -7.864, 20.806], [-23.97, -22.781, 20.806], [-23.97, -17.617, 20.806], [-19.572, -15.322, 20.806], [-15.175, -10.446, 20.806], [-15.175, -5.282, 20.806], [-23.97, -20.199, 20.806], [-19.572, -17.904, 20.806], [-19.572, -12.741, 20.806], [-17.374, -11.593, 20.806], [-12.976, -9.298, 20.806], [-26.169, -21.346, 20.806], [-21.771, -19.052, 20.806], [-21.771, -13.888, 20.806], [-17.374, -9.011, 20.806], [-12.976, -6.716, 20.806], [-21.771, -21.633, 20.806], [-21.771, -16.47, 20.806], [-17.374, -14.175, 20.806], [-13.709, -10.541, 22.951], [-13.709, -5.378, 22.951], [-22.504, -20.295, 22.951], [-22.504, -15.131, 22.951], [-18.107, -12.836, 22.951], [-18.107, -10.254, 22.951], [-13.709, -7.96, 22.951], [-22.504, -22.876, 22.951], [-22.504, -17.713, 22.951], [-18.107, -15.418, 22.951], [-15.908, -9.107, 22.951], [-11.51, -6.812, 22.951], [-24.703, -18.86, 22.951], [-20.306, -16.565, 22.951], [-15.908, -14.27, 22.951], [-15.908, -11.689, 22.951], [-15.908, -6.525, 22.951], [-24.703, -21.442, 22.951], [-20.306, -19.147, 22.951], [-20.306, -13.984, 22.951]]}, "structure_relaxed_by_DFT": {"cell_angstrom": [[-4.398, 2.869, 0.0], [-13.193, -17.212, 0.0], [0.0, 0.0, 28.451]], "elements": ["O", "O", "O", "O", "O", "O", "O", "O", "O", "Ge", "Ge", "Ge", "Ge", "Ge", "Ge", "Ge", "Ge", "Ge", "O", "O", "O", "O", "O", "O", "O", "O", "O", "O", "O", "O", "O", "O", "O", "O", "O", "O", "Ge", "Ge", "Ge", "Ge", "Ge", "Ge", "Ge", "Ge", "Ge", "O", "O", "O", "O", "O", "O", "O", "O", "O", "O", "O", "O", "O", "O", "O", "O", "O", "O", "Ge", "Ge", "Ge", "Ge", "Ge", "Ge", "Ge", "Ge", "Ge", "O", "O", "O", "O", "O", "O", "O", "O", "O", "O", "O", "O", "O", "O", "O", "O", "O", "O", "Ge", "Ge", "Ge", "Ge", "Ge", "Ge", "Ge", "Ge", "Ge", "O", "O", "O", "O", "O", "O", "O", "O", "O", "Cu", "Cu", "Cu", "Cu", "Cu", "Cu", "Cu", "Cu", "Cu", "Cu", "Cu", "Cu", "Cu", "Cu", "Cu", "Au", "Au", "Au", "Au", "Au", "Cu", "Cu", "Cu", "Cu", "Cu", "Cu", "Cu", "Cu", "Cu", "Cu", "Cu", "Cu", "Cu", "Cu", "Cu", "Au", "Au", "Au", "Au", "Au", "Cu", "Cu", "Cu", "Cu", "Cu", "Cu", "Cu", "Cu", "Cu", "Cu", "Cu", "Cu", "Cu", "Cu", "Cu", "Au", "Au", "Au", "Au", "Au", "Cu", "Cu", "Cu", "Cu", "Cu", "Cu", "Cu", "Cu", "Cu", "Cu", "Cu", "Cu", "Cu", "Cu", "Cu", "Au", "Au", "Au", "Au", "Au"], "positions_angstrom": [[-16.001, -14.353, 5.5], [-11.603, -11.484, 5.5], [-11.603, -14.353, 5.5], [-11.603, -8.616, 5.5], [-7.205, -5.747, 5.5], [-7.205, -8.616, 5.5], [-7.205, -2.878, 5.5], [-2.808, -0.01, 5.5], [-2.808, -2.878, 5.5], [-15.482, -12.918, 6.474], [-11.084, -10.049, 6.474], [-11.084, -12.918, 6.474], [-11.084, -7.181, 6.474], [-6.687, -4.312, 6.474], [-6.687, -7.181, 6.474], [-6.687, -1.443, 6.474], [-2.289, 1.425, 6.474], [-2.289, -1.443, 6.474], [-14.407, -14.344, 7.255], [-10.009, -11.475, 7.255], [-14.407, -11.475, 7.255], [-10.009, -8.606, 7.255], [-5.612, -5.738, 7.255], [-10.009, -5.738, 7.255], [-5.612, -2.869, 7.255], [-1.214, -0.0, 7.255], [-5.612, -0.0, 7.255], [-12.285, -15.779, 7.864], [-12.285, -10.042, 7.864], [-12.285, -12.91, 7.864], [-7.887, -10.042, 7.864], [-7.887, -4.304, 7.864], [-7.887, -7.173, 7.864], [-3.49, -4.304, 7.864], [-3.49, 1.433, 7.864], [-3.49, -1.436, 7.864], [-13.206, -14.344, 8.679], [-8.808, -11.476, 8.679], [-13.206, -11.476, 8.679], [-8.808, -8.607, 8.679], [-4.41, -5.738, 8.679], [-8.808, -5.738, 8.679], [-4.41, -2.87, 8.679], [-0.013, -0.001, 8.679], [-4.41, -0.001, 8.679], [-14.047, -12.909, 9.542], [-9.65, -10.04, 9.542], [-14.047, -10.04, 9.542], [-9.65, -7.172, 9.542], [-5.252, -4.303, 9.542], [-9.65, -4.303, 9.542], [-5.252, -1.434, 9.542], [-14.047, -15.777, 9.542], [-5.252, 1.434, 9.542], [-16.261, -14.344, 10.063], [-11.865, -11.477, 10.062], [-11.865, -14.345, 10.063], [-11.865, -8.61, 10.063], [-7.466, -5.74, 10.064], [-7.467, -8.606, 10.064], [-7.466, -2.867, 10.063], [-3.068, 0.002, 10.062], [-3.068, -2.869, 10.062], [-15.391, -12.913, 10.893], [-10.992, -10.044, 10.894], [-10.994, -12.911, 10.892], [-10.996, -7.172, 10.897], [-6.603, -4.303, 10.904], [-6.596, -7.171, 10.904], [-6.602, -1.432, 10.902], [-2.199, 1.436, 10.894], [-2.203, -1.435, 10.896], [-14.47, -14.344, 11.721], [-10.074, -11.484, 11.718], [-14.477, -11.481, 11.714], [-10.081, -8.618, 11.717], [-5.679, -5.736, 11.725], [-10.078, -5.743, 11.718], [-5.681, -2.858, 11.716], [-1.284, 0.006, 11.714], [-5.677, 0.008, 11.721], [-12.194, -15.781, 12.349], [-12.196, -10.056, 12.352], [-12.198, -12.911, 12.346], [-7.806, -10.049, 12.342], [-7.806, -4.302, 12.347], [-7.803, -7.18, 12.359], [-3.405, -4.294, 12.359], [-3.402, 1.445, 12.351], [-3.403, -1.427, 12.344], [-13.241, -14.344, 13.095], [-8.847, -11.498, 13.092], [-13.26, -11.488, 13.083], [-8.864, -8.624, 13.095], [-4.466, -5.729, 13.115], [-8.863, -5.748, 13.103], [-4.468, -2.852, 13.092], [-0.068, 0.012, 13.083], [-4.451, 0.021, 13.096], [-13.852, -12.916, 14.077], [-9.443, -10.083, 14.082], [-13.877, -10.074, 14.06], [-9.5, -7.206, 14.056], [-5.098, -4.267, 14.063], [-9.454, -4.311, 14.078], [-5.046, -1.396, 14.079], [-13.856, -15.769, 14.072], [-5.071, 1.47, 14.071], [-13.872, -10.377, 16.198], [-13.854, -5.201, 16.275], [-22.572, -20.277, 16.4], [-22.557, -15.192, 16.278], [-18.213, -12.808, 16.225], [-18.267, -10.114, 16.222], [-13.869, -7.737, 16.255], [-22.614, -22.734, 16.383], [-22.59, -17.716, 16.294], [-18.225, -15.404, 16.217], [-16.11, -8.947, 16.417], [-11.681, -6.658, 16.408], [-24.825, -18.782, 16.39], [-20.438, -16.528, 16.4], [-16.086, -14.182, 16.416], [-16.065, -11.558, 16.308], [-16.07, -6.354, 16.3], [-24.82, -21.325, 16.294], [-20.393, -19.105, 16.285], [-20.419, -13.93, 16.302], [-16.676, -10.297, 18.519], [-12.297, -7.994, 18.515], [-25.48, -20.056, 18.514], [-21.057, -17.783, 18.51], [-16.655, -15.486, 18.516], [-16.652, -12.874, 18.516], [-16.679, -7.691, 18.513], [-12.296, -5.407, 18.51], [-21.064, -20.341, 18.518], [-21.04, -15.19, 18.515], [-14.439, -11.738, 18.433], [-14.471, -6.566, 18.457], [-23.287, -21.492, 18.526], [-23.238, -16.349, 18.469], [-18.817, -14.058, 18.435], [-18.852, -11.465, 18.46], [-14.478, -9.149, 18.468], [-10.095, -6.859, 18.523], [-23.27, -18.915, 18.528], [-18.844, -16.643, 18.476], [-15.171, -13.017, 20.678], [-15.171, -7.853, 20.678], [-23.966, -22.77, 20.678], [-23.966, -17.607, 20.678], [-19.568, -15.312, 20.678], [-15.171, -10.435, 20.678], [-15.171, -5.272, 20.678], [-23.966, -20.188, 20.678], [-19.568, -17.894, 20.678], [-19.568, -12.73, 20.678], [-17.37, -11.582, 20.678], [-12.972, -9.288, 20.678], [-26.165, -21.336, 20.678], [-21.767, -19.041, 20.678], [-21.767, -13.877, 20.678], [-17.369, -9.001, 20.678], [-12.972, -6.706, 20.678], [-21.767, -21.623, 20.678], [-21.767, -16.459, 20.678], [-17.369, -14.164, 20.678], [-13.705, -10.531, 22.824], [-13.705, -5.367, 22.824], [-22.5, -20.284, 22.824], [-22.5, -15.12, 22.824], [-18.102, -12.826, 22.824], [-18.102, -10.244, 22.824], [-13.705, -7.949, 22.824], [-22.5, -22.866, 22.824], [-22.5, -17.702, 22.824], [-18.102, -15.407, 22.824], [-15.904, -9.096, 22.824], [-11.506, -6.802, 22.824], [-24.699, -18.85, 22.824], [-20.301, -16.555, 22.824], [-15.904, -14.26, 22.824], [-15.904, -11.678, 22.824], [-15.904, -6.515, 22.824], [-24.699, -21.432, 22.824], [-20.301, -19.137, 22.824], [-20.301, -13.973, 22.824]]}, "notes_on_the_results": {"known_limit": "The work to part is the strained film's, while the metal's surface energy is the unstrained one. The contact angle, the cap on the work of adhesion and any interface energy therefore mix the two, and may be biased where the strain changes the film's area by over 5%, as it does in this cell. The size of that bias wasn't calculated. The size of a negative barrier is unsure. Such a value says only that this method finds no barrier, with r²SCAN+rVV10's Fermi level above even HSE06's bulk conduction edge. Electrons can then enter the ceramic and bend its bands over 1 to 3 nm, so the value depends on the depth at which it's read, which here is the middle of a thin slab. On TiO₂ and titanates, and less so on NaTaO₃ and WO₃, a negative value may come more from the line-up than from bending, as it depends on which atoms place the edge. Which atoms place the edge correctly wasn't established."}, "run_times": ["search of a film's placings with PET-MAD (188 atoms): 141 s on 16 vCPUs (AMD EPYC).", "r²SCAN+rVV10 relaxation of a slab, 5 runs (80 to 188 atoms): 73 to 429 s each on 16 vCPUs (AMD EPYC).", "r²SCAN+rVV10 levels of a slab (188 atoms): 127 s on 16 vCPUs (AMD EPYC)."]}